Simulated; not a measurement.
{"formula": "Al7BN8", "space_group": "Cm", "property": "a dopant's or impurity's charge states, levels and formation energy", "of": {"defect": "interstitial Ta"}, "series": ["Guests between the atoms in Al7BN8 (Cm)", "Ta between the atoms in different crystals"], "results": {"r²SCAN": {"method": {"name": "r²SCAN supercell at one k-point, searched from several starting structures in PBEsol, with more supplied afterwards, corrected for its size, and set against HSE06's band edges, with the energies of the states that are stable or nearly so from a larger supercell of 240 atoms", "program": "VASP 6.6.1 for the supercells and the alignment of the band edges, and our DFT code for the host's permittivities, gap in HSE06 and competing phases, with our own scripts for the search, the relaxations and the size correction", "known_error": "As it's run here, against 10 measured levels of interstitials (all in Si or Ge), this method was 0.08 eV off on average, or 7% of the gap (18% at worst), where guessing mid-gap is 27% off. Any that it didn't find in the gap (2) count as at its edge. That passed our mark. As it's run here, against 33 measured levels of 4d and 5d metals on a site (21 in Si or Ge), this method was 0.18 eV off on average, or 14% of the gap (35% at worst), and mostly too high, where guessing mid-gap is 26% off. Any that it didn't find in the gap (5) count as at its edge. That passed our mark. The tests of the method as it's run here weren't blind: the calculation, and our rules for which values count, were refined after results on those cases had been seen, though nothing was fitted to them. Formation energies were checked only for 8 interstitial 3d metals in Si, and were 0.43 eV (16%) from measured ones on average, and mostly too low.", "formation_energies": "They are VASP's, all lowered by 0.10 eV, which is our DFT code's difference from it on single points at a charge of +3, each with its own elements. That is because VASP's PAW files here are lighter."}, "values": {"host_band_gap_in_HSE06_eV": 5.08, "stable_charges": [5, 4, 3, 2, 0, -1, -2], "further_charges_may_be_stable": true, "transition_levels": [{"charges": "+5/+4", "above_valence_band_eV": 1.68, "below_conduction_band_eV": 3.41}, {"charges": "+4/+3", "above_valence_band_eV": 2.17, "below_conduction_band_eV": 2.91}, {"charges": "+3/+2", "above_valence_band_eV": 2.7, "below_conduction_band_eV": 2.39}, {"charges": "+2/0", "above_valence_band_eV": 2.9, "below_conduction_band_eV": 2.18}, {"charges": "0/-1", "above_valence_band_eV": 3.14, "below_conduction_band_eV": 1.95}, {"charges": "-1/-2", "above_valence_band_eV": 5.07, "below_conduction_band_eV": 0.01}], "formation_energy_with_fermi_level_at_valence_band_top_eV": {"+5": -7.14, "+4": -5.46, "+3": -3.29, "+2": -0.59, "+1": 2.34, "0": 5.21, "-1": 8.35, "-2": 13.42}, "formation_energy_with_fermi_level_in_mid_gap_eV": 4.34, "growth_for_these_energies": {"favours_the_defect": "most", "chemical_potentials_from_elements_at_0_K_eV": {"Ta": -0.86}, "in_equilibrium_with": ["the phases into which the crystal would decompose, in its place", "solid TaB from the Materials Project", "solid TaN from the Materials Project", "solid BN from the Materials Project"]}, "unpaired_electrons": {"+5": 0, "+4": 1, "+3": 0, "+2": 1, "0": 1, "-1": 0, "-2": 1}, "capture_of_a_carrier": {"charge_before": 2, "captures": "hole", "zero_phonon_line_eV": 2.7, "relaxation_energy_eV": 0.68, "mean_phonon_energy_meV": 90, "huang_rhys_factor": 7.5, "classical_barrier_to_nonradiative_capture_eV": 1.51, "emission_peak_if_radiative_eV": 2.02, "emission_width_at_300_K_eV": 0.6}}, "bader_charges": {"method": "Bader's partition of r²SCAN's density in our DFT code, on VASP's structures and spins, in units of e. They are usually much smaller than formal charges.", "by_the_cell's_charge": {"+5": {"guest": 2.63, "nearest_neighbours": [{"element": "N", "count": 4, "mean_charge": -2.15, "in_the_perfect_crystal": -2.41}]}, "+4": {"guest": 2.34, "nearest_neighbours": [{"element": "N", "count": 4, "mean_charge": -2.24, "in_the_perfect_crystal": -2.41}]}, "+3": {"guest": 2.4, "nearest_neighbours": [{"element": "B", "count": 1, "mean_charge": 1.16, "in_the_perfect_crystal": 2.16}, {"element": "N", "count": 4, "mean_charge": -2.23, "in_the_perfect_crystal": -2.41}]}, "+2": {"guest": 2.08, "nearest_neighbours": [{"element": "B", "count": 1, "mean_charge": 1.02, "in_the_perfect_crystal": 2.16}, {"element": "N", "count": 5, "mean_charge": -2.33, "in_the_perfect_crystal": -2.43}]}, "0": {"guest": 1.85, "nearest_neighbours": [{"element": "B", "count": 1, "mean_charge": 0.01, "in_the_perfect_crystal": 2.16}, {"element": "N", "count": 3, "mean_charge": -2.28, "in_the_perfect_crystal": -2.4}]}, "−1": {"guest": 1.82, "nearest_neighbours": [{"element": "B", "count": 1, "mean_charge": -0.8, "in_the_perfect_crystal": 2.16}, {"element": "N", "count": 3, "mean_charge": -2.29, "in_the_perfect_crystal": -2.41}]}, "−2": {"guest": 1.58, "nearest_neighbours": [{"element": "B", "count": 1, "mean_charge": -1.09, "in_the_perfect_crystal": 2.16}, {"element": "N", "count": 3, "mean_charge": -2.33, "in_the_perfect_crystal": -2.41}]}}}, "second_code": {"method": "Our DFT code repeated the stable states in r²SCAN as single points on VASP's structures and spins, with its own PAW files and its own energies of the elements. It then searched each for a lower electronic state, with the spin free and the atoms held. The structures, the band edges, any change in a larger supercell and any hydrogen-like estimate are taken from the first calculation, so those aren't checked.", "levels_above_valence_band": {"(+5/+4)": {"VASP_eV": 1.68, "dft_eV": 1.7, "difference_as_percent_of_the_gap": 0.4}, "(+4/+3)": {"VASP_eV": 2.17, "dft_eV": 2.17, "difference_as_percent_of_the_gap": -0.2}, "(+3/+2)": {"VASP_eV": 2.7, "dft_eV": 2.72, "difference_as_percent_of_the_gap": 0.5}, "(+2/0)": {"VASP_eV": 2.9, "dft_eV": 2.9, "difference_as_percent_of_the_gap": 0.0}, "(0/−1)": {"VASP_eV": 3.14, "dft_eV": 3.12, "difference_as_percent_of_the_gap": -0.4}, "(−1/−2)": {"VASP_eV": 5.07, "dft_eV": 5.06, "difference_as_percent_of_the_gap": -0.2}}, "formation_energy_from_the_elements_in_mid_gap": {"VASP_eV": 3.58, "dft_eV": 3.48, "difference_as_percent": -2.8}, "search_by_charge": {"+5": "It found no state more than 0.05 eV lower.", "+4": "It found no state more than 0.05 eV lower.", "+3": "It found no state more than 0.05 eV lower.", "+2": "It found no state more than 0.05 eV lower.", "0": "It found no state more than 0.05 eV lower.", "−1": "It found no state more than 0.05 eV lower.", "−2": "It found no state more than 0.05 eV lower."}}, "g0w0": {"method": "Our DFT code ran G₀W₀ from r²SCAN, without spin–orbit coupling, on the host's own cell, with a k-mesh of 3×3×3, and on the defect's closed shells, with the supercell's 96 sites and one k-point. A closed shell's quasiparticle gives the level with the atoms held, and our own code corrects that for the cell's size, taking its charge as a point. VASP's energy of the relaxation that follows is added where an electron leaves, and subtracted where one arrives. A level that takes several electrons at once is the mean of its steps. These levels weren't converged in the cell's size or checked against measurements, and a d or f level can depend strongly on the functional from which G₀W₀ starts.", "host's_gap_eV": 5.84, "levels": {"(+5/+4)": {"r²SCAN's_level_as_percent_of_HSE06's_gap": 33, "G₀W₀'s_level_above_its_valence_band_eV": 1.92, "as_percent_of_its_gap": 33, "steps": [{"from_charge": 5, "to_charge": 4, "G₀W₀'s_level_with_the_atoms_held_eV": 2.54, "r²SCAN's_relaxation_energy_eV": 0.59, "change_in_a_larger_supercell_eV": -0.03}]}, "(+4/+3)": {"r²SCAN's_level_as_percent_of_HSE06's_gap": 43, "G₀W₀'s_level_above_its_valence_band_eV": 2.25, "as_percent_of_its_gap": 39, "steps": [{"from_charge": 3, "to_charge": 4, "G₀W₀'s_level_with_the_atoms_held_eV": -0.13, "r²SCAN's_relaxation_energy_eV": 2.39, "change_in_a_larger_supercell_eV": -0.01}]}, "(+3/+2)": {"r²SCAN's_level_as_percent_of_HSE06's_gap": 53, "G₀W₀'s_level_above_its_valence_band_eV": 2.89, "as_percent_of_its_gap": 50, "steps": [{"from_charge": 3, "to_charge": 2, "G₀W₀'s_level_with_the_atoms_held_eV": 3.67, "r²SCAN's_relaxation_energy_eV": 0.74, "change_in_a_larger_supercell_eV": -0.03}]}, "(0/−1)": {"r²SCAN's_level_as_percent_of_HSE06's_gap": 62, "G₀W₀'s_level_above_its_valence_band_eV": 3.37, "as_percent_of_its_gap": 58, "steps": [{"from_charge": -1, "to_charge": 0, "G₀W₀'s_level_with_the_atoms_held_eV": 2.6, "r²SCAN's_relaxation_energy_eV": 0.74, "change_in_a_larger_supercell_eV": 0.04}]}, "(−1/−2)": {"r²SCAN's_level_as_percent_of_HSE06's_gap": 100, "G₀W₀'s_level_above_its_valence_band_eV": 5.47, "as_percent_of_its_gap": 94, "steps": [{"from_charge": -1, "to_charge": -2, "G₀W₀'s_level_with_the_atoms_held_eV": 6.08, "r²SCAN's_relaxation_energy_eV": 0.66, "change_in_a_larger_supercell_eV": 0.06}]}}}}, "HSE06": {"method": {"name": "HSE06 supercell at one k-point, with the atoms relaxed from where r²SCAN left them after a search in PBEsol, and from the structures that were supplied afterwards, and corrected for its size, with r²SCAN's changes of energy in a larger supercell of 240 atoms", "program": "Our DFT code, after the semilocal runs in VASP 6.6.1, with our own scripts for the search, the relaxations and the size correction", "known_error": "As it's run here, against 9 measured levels of interstitials (all in Si or Ge), this method was 0.13 eV off on average, or 12% of the gap (28% at worst), where guessing mid-gap is 26% off. Any that it didn't find in the gap (2) count as at its edge. That missed our pass mark, since it lacked over a fifth of the levels. It gave no value for 1 more. As it's run here, against 33 measured levels of 4d and 5d metals on a site (21 in Si or Ge), this method was 0.12 eV off on average, or 10% of the gap (32% at worst), and mostly too high, where guessing mid-gap is 26% off. Any that it didn't find in the gap (6) count as at its edge. That passed our mark. The tests of the method as it's run here weren't blind: the calculation, and our rules for which values count, were refined after results on those cases had been seen, though nothing was fitted to them."}, "values": {"host_band_gap_eV": 5.04, "stable_charges": [5, 4, 3, 2, 0, -1, -2], "transition_levels": [{"charges": "+5/+4", "above_valence_band_eV": 1.55, "below_conduction_band_eV": 3.49}, {"charges": "+4/+3", "above_valence_band_eV": 2.06, "below_conduction_band_eV": 2.98}, {"charges": "+3/+2", "above_valence_band_eV": 2.57, "below_conduction_band_eV": 2.47}, {"charges": "+2/0", "above_valence_band_eV": 2.92, "below_conduction_band_eV": 2.12}, {"charges": "0/-1", "above_valence_band_eV": 3.02, "below_conduction_band_eV": 2.03}, {"charges": "-1/-2", "above_valence_band_eV": 4.95, "below_conduction_band_eV": 0.09}], "capture_of_a_carrier": {"charge_before": 2, "captures": "hole", "zero_phonon_line_eV": 2.57, "relaxation_energy_eV": 0.69, "mean_phonon_energy_meV": 90, "huang_rhys_factor": 7.7, "classical_barrier_to_nonradiative_capture_eV": 1.28, "emission_peak_if_radiative_eV": 1.88, "emission_width_at_300_K_eV": 0.61}}}, "DD-RSH-CAM": {"method": {"name": "DD-RSH-CAM supercell at one k-point, with the atoms relaxed from where r²SCAN left them after a search in PBEsol, and from the structures that were supplied afterwards, and corrected for its size, with r²SCAN's changes of energy in a larger supercell of 240 atoms", "program": "Our DFT code, after the semilocal runs in VASP 6.6.1, with our own scripts for the search, the relaxations and the size correction", "known_error": "As it's run here, against 9 measured levels of interstitials (all in Si or Ge), this method was 0.23 eV off on average, or 20% of the gap (54% at worst), and mostly too high, where guessing mid-gap is 26% off. Any that it didn't find in the gap (2) count as at its edge. That missed our pass mark, since it lacked over a fifth of the levels. It gave no value for 1 more. As it's run here, against 31 measured levels of 4d and 5d metals on a site (21 in Si or Ge), this method was 0.17 eV off on average, or 13% of the gap (32% at worst), and mostly too high, where guessing mid-gap is 25% off. Any that it didn't find in the gap (6) count as at its edge. That passed our mark. It gave no value for 2 more. The tests of the method as it's run here weren't blind: the calculation, and our rules for which values count, were refined after results on those cases had been seen, though nothing was fitted to them."}, "values": {"host_band_gap_eV": 5.89, "stable_charges": [5, 4, 3, 2, 0, -1, -2], "transition_levels": [{"charges": "+5/+4", "above_valence_band_eV": 2.06, "below_conduction_band_eV": 3.83}, {"charges": "+4/+3", "above_valence_band_eV": 3.02, "below_conduction_band_eV": 2.88}, {"charges": "+3/+2", "above_valence_band_eV": 3.09, "below_conduction_band_eV": 2.81}, {"charges": "+2/0", "above_valence_band_eV": 3.47, "below_conduction_band_eV": 2.42}, {"charges": "0/-1", "above_valence_band_eV": 3.69, "below_conduction_band_eV": 2.21}, {"charges": "-1/-2", "above_valence_band_eV": 5.54, "below_conduction_band_eV": 0.35}], "capture_of_a_carrier": {"charge_before": 3, "captures": "hole", "zero_phonon_line_eV": 3.02, "relaxation_energy_eV": 2.89, "mean_phonon_energy_meV": null, "huang_rhys_factor": null, "classical_barrier_to_nonradiative_capture_eV": null, "emission_peak_if_radiative_eV": null, "emission_width_at_300_K_eV": null}}}}, "agreement": "The functionals r²SCAN, HSE06 and DD-RSH-CAM agree that this defect can turn positive (a donor level) or negative (an acceptor level), and that it is stable at a charge of +5, +4, +3, +2, 0, −1 and −2. A level counts here however deep it is, and needn't dope the crystal. Further charges may be stable in r²SCAN. Of the levels that can be compared, (+4/+3) differs most: r²SCAN, HSE06 and DD-RSH-CAM put it 43%, 41% and 51% of the way up their gaps, and differ by 10% of the gap. These results aren't independent: they share the structures that were supplied, the hybrids otherwise start from r²SCAN's structures and spins, or from each other's, and try no other charge, and r²SCAN takes HSE06's band edges.", "formation_energy_from_the_elements_in_mid_gap": {"about": "The guest comes from its element at 0 K, and any atom that it replaces returns to its own, so no compound limits their chemical potentials. The Fermi level is in the middle of HSE06's gap, and each method has its own lowest charge there. The elements have r²SCAN's structures and magnetic orders in each method, but for weak moments and moves worth under 0.05 eV, and any change that r²SCAN found in a larger supercell is added in each. Unless it's noted otherwise, the r²SCAN and rev-vdW-DF2 values are VASP's, shifted by our DFT code's difference from it on single points in r²SCAN. The HSE06 value comes from the same code and supercells as its levels, with no dispersion forces. The rev-vdW-DF2 value comes from single points in VASP on r²SCAN's structures and spins, at each charge within 0.5 eV of the lowest in r²SCAN. HSE06's and rev-vdW-DF2's formation energies haven't been checked against measurements. HSE06's value rests on elemental Ta, and a hybrid is poorly suited to a metal with partly filled d bands.", "r²SCAN": {"program": "VASP, shifted towards our DFT code", "charge": 3, "energy_eV": 3.48}, "HSE06": {"program": "our DFT code", "charge": 3, "energy_eV": 3.45, "by_charge_with_fermi_level_at_valence_band_top_eV": {"+5": -7.74, "+4": -6.19, "+3": -4.12, "+2": -1.55, "0": 4.29, "−1": 7.31, "−2": 12.26}}, "rev-vdW-DF2": {"program": "VASP, shifted towards our DFT code", "charge": 3, "energy_eV": 3.95}, "agreement": {"on_the_sign": "they agree", "spread_eV": 0.5, "spread_as_percent_of_the_mean_size": 14}}, "explaining_quantities": {"about": "These are for the first supercell, and the charges that came out stable, except those whose energy is only an estimate. Each functional relaxes from the last one's structure, and stops once it's predicted to gain under 8 meV more (16 in r²SCAN, after its first step), so distances may be a few hundredths of an Å off its own minimum, or still the last one's. One k-point can split bonds that should be equal, by as much as 6% for a soft centre in a narrow gap, and so a splitting of that size doesn't show a real distortion. A guest's move off its site may be false too. Orbitals are Kohn–Sham ones at the supercell's one k-point, which misses the band edges, and count from that functional's own valence-band top with no correction for the cell's charge, so they aren't transition levels. The nearest atoms needn't all be bonded.", "host_band_edges_on_r²SCAN's_structure_with_the_mean_potentials_aligned": {"r²SCAN": {"valence_band_top_eV": 0.0, "conduction_band_bottom_eV": 4.35}, "HSE06": {"valence_band_top_eV": -0.65, "conduction_band_bottom_eV": 4.43}}, "host_static_permittivity_in_r²SCAN_principal_values": [8.9, 9.5, 9.6], "r²SCAN": {"moments_and_shares": "within VASP's atomic spheres", "by_charge": {"+5": {"nearest_atoms_Å": {"N": [1.95, 1.95, 1.95, 2.01]}, "largest_move_of_a_host_atom_Å": 3.57, "the_cell's_moment_μB": 0, "highest_filled_orbital": {"eV": -0.36, "percent_on_the_guest": 0}, "lowest_empty_orbital": {"eV": 2.8, "percent_on_the_guest": 68}}, "+4": {"nearest_atoms_Å": {"N": [1.97, 1.97, 2.07, 2.08]}, "largest_move_of_a_host_atom_Å": 3.57, "the_cell's_moment_μB": 1, "moment_on_the_guest_μB": 0.55, "highest_filled_orbital": {"eV": 2.35, "percent_on_the_guest": 68}, "lowest_empty_orbital": {"eV": 3.4, "percent_on_the_guest": 78}}, "+3": {"nearest_atoms_Å": {"N": [1.95, 1.95, 2.06, 2.22], "B": [2.26]}, "largest_move_of_a_host_atom_Å": 2.16, "the_cell's_moment_μB": 0, "highest_filled_orbital": {"eV": 0.74, "percent_on_the_guest": 30}, "lowest_empty_orbital": {"eV": 3.22, "percent_on_the_guest": 76}}, "+2": {"nearest_atoms_Å": {"N": [2.05, 2.05, 2.06, 2.32, 2.49], "B": [2.25]}, "largest_move_of_a_host_atom_Å": 2.1, "the_cell's_moment_μB": 1, "moment_on_the_guest_μB": 0.63, "highest_filled_orbital": {"eV": 2.79, "percent_on_the_guest": 77}, "lowest_empty_orbital": {"eV": 3.78, "percent_on_the_guest": 69}}, "0": {"nearest_atoms_Å": {"B": [1.94], "N": [2.03, 2.04, 2.08]}, "largest_move_of_a_host_atom_Å": 1.3, "the_cell's_moment_μB": 1, "moment_on_the_guest_μB": 0.29, "highest_filled_orbital": {"eV": 2.24, "percent_on_the_guest": 45}, "lowest_empty_orbital": {"eV": 3.02, "percent_on_the_guest": 51}}, "-1": {"nearest_atoms_Å": {"B": [1.91], "N": [2.03, 2.04, 2.04]}, "largest_move_of_a_host_atom_Å": 1.73, "the_cell's_moment_μB": 0, "highest_filled_orbital": {"eV": 1.98, "percent_on_the_guest": 36}, "lowest_empty_orbital": {"eV": 4.33, "percent_on_the_guest": 55}}, "-2": {"nearest_atoms_Å": {"B": [1.95], "N": [2.06, 2.07, 2.07]}, "largest_move_of_a_host_atom_Å": 1.76, "the_cell's_moment_μB": 1, "moment_on_the_guest_μB": 0.23, "highest_filled_orbital": {"eV": 3.45, "percent_on_the_guest": 43}, "lowest_empty_orbital": {"eV": 4.35, "percent_on_the_guest": 75}}}}, "HSE06": {"moments_and_shares": "Hirshfeld's and Voronoi's, in our DFT code", "by_charge": {"+5": {"nearest_atoms_Å": {"N": [1.94, 1.94, 1.95, 2.0]}, "largest_move_of_a_host_atom_Å": 3.56, "the_cell's_moment_μB": 0, "highest_filled_orbital": {"eV": -0.39, "percent_on_the_guest": 0}, "lowest_empty_orbital": {"eV": 3.72, "percent_on_the_guest": 40}}, "+4": {"nearest_atoms_Å": {"N": [1.98, 1.98, 2.08, 2.09]}, "largest_move_of_a_host_atom_Å": 3.56, "the_cell's_moment_μB": 1, "moment_on_the_guest_μB": 0.62, "highest_filled_orbital": {"eV": 2.45, "percent_on_the_guest": 50}, "lowest_empty_orbital": {"eV": 4.32, "percent_on_the_guest": 52}}, "+3": {"nearest_atoms_Å": {"N": [1.96, 1.96, 2.06, 2.21], "B": [2.26]}, "largest_move_of_a_host_atom_Å": 2.17, "the_cell's_moment_μB": 0, "highest_filled_orbital": {"eV": 0.91, "percent_on_the_guest": 19}, "lowest_empty_orbital": {"eV": 4.14, "percent_on_the_guest": 50}}, "+2": {"nearest_atoms_Å": {"N": [2.05, 2.05, 2.06, 2.31, 2.47], "B": [2.25]}, "largest_move_of_a_host_atom_Å": 2.11, "the_cell's_moment_μB": 1, "moment_on_the_guest_μB": 0.66, "highest_filled_orbital": {"eV": 2.89, "percent_on_the_guest": 55}, "lowest_empty_orbital": {"eV": 4.72, "percent_on_the_guest": 43}}, "0": {"nearest_atoms_Å": {"B": [1.94], "N": [2.04, 2.04, 2.08, 2.4]}, "largest_move_of_a_host_atom_Å": 1.31, "the_cell's_moment_μB": 1, "moment_on_the_guest_μB": 0.38, "highest_filled_orbital": {"eV": 2.44, "percent_on_the_guest": 26}, "lowest_empty_orbital": {"eV": 3.84, "percent_on_the_guest": 27}}, "-1": {"nearest_atoms_Å": {"B": [1.91], "N": [2.03, 2.04, 2.05]}, "largest_move_of_a_host_atom_Å": 1.74, "the_cell's_moment_μB": 0, "highest_filled_orbital": {"eV": 2.17, "percent_on_the_guest": 21}, "lowest_empty_orbital": {"eV": 5.07, "percent_on_the_guest": 28}}, "-2": {"nearest_atoms_Å": {"B": [1.95], "N": [2.05, 2.08, 2.08]}, "largest_move_of_a_host_atom_Å": 1.77, "the_cell's_moment_μB": 1, "moment_on_the_guest_μB": 0.36, "highest_filled_orbital": {"eV": 3.83, "percent_on_the_guest": 28}, "lowest_empty_orbital": {"eV": 5.18, "percent_on_the_guest": 43}}}}, "DD-RSH-CAM": {"moments_and_shares": "Hirshfeld's and Voronoi's, in our DFT code", "by_charge": {"+5": {"nearest_atoms_Å": {"N": [1.93, 1.94, 1.94, 2.0]}, "largest_move_of_a_host_atom_Å": 3.55, "the_cell's_moment_μB": 0, "highest_filled_orbital": {"eV": -0.41, "percent_on_the_guest": 0}, "lowest_empty_orbital": {"eV": 4.7, "percent_on_the_guest": 40}}, "+4": {"nearest_atoms_Å": {"N": [1.98, 1.98, 2.09, 2.09]}, "largest_move_of_a_host_atom_Å": 3.55, "the_cell's_moment_μB": 1, "moment_on_the_guest_μB": 0.65, "highest_filled_orbital": {"eV": 2.44, "percent_on_the_guest": 53}, "lowest_empty_orbital": {"eV": 5.29, "percent_on_the_guest": 51}}, "+3": {"nearest_atoms_Å": {"N": [1.96, 1.96, 2.06, 2.21], "B": [2.26]}, "largest_move_of_a_host_atom_Å": 2.17, "the_cell's_moment_μB": 0, "highest_filled_orbital": {"eV": 1.07, "percent_on_the_guest": 19}, "lowest_empty_orbital": {"eV": 5.13, "percent_on_the_guest": 49}}, "+2": {"nearest_atoms_Å": {"N": [2.05, 2.05, 2.06, 2.32, 2.47], "B": [2.26]}, "largest_move_of_a_host_atom_Å": 2.11, "the_cell's_moment_μB": 1, "moment_on_the_guest_μB": 0.69, "highest_filled_orbital": {"eV": 2.91, "percent_on_the_guest": 56}, "lowest_empty_orbital": {"eV": 5.67, "percent_on_the_guest": 43}}, "0": {"nearest_atoms_Å": {"B": [1.93], "N": [2.04, 2.04, 2.08, 2.41]}, "largest_move_of_a_host_atom_Å": 1.31, "the_cell's_moment_μB": 1, "moment_on_the_guest_μB": 0.39, "highest_filled_orbital": {"eV": 2.63, "percent_on_the_guest": 26}, "lowest_empty_orbital": {"eV": 4.8, "percent_on_the_guest": 27}}, "-1": {"nearest_atoms_Å": {"B": [1.91], "N": [2.03, 2.04, 2.05]}, "largest_move_of_a_host_atom_Å": 1.74, "the_cell's_moment_μB": 0, "highest_filled_orbital": {"eV": 2.37, "percent_on_the_guest": 22}, "lowest_empty_orbital": {"eV": 6.01, "percent_on_the_guest": 27}}, "-2": {"nearest_atoms_Å": {"B": [1.95], "N": [2.05, 2.08, 2.08]}, "largest_move_of_a_host_atom_Å": 1.78, "the_cell's_moment_μB": 1, "moment_on_the_guest_μB": 0.37, "highest_filled_orbital": {"eV": 4.06, "percent_on_the_guest": 28}, "lowest_empty_orbital": {"eV": 6.17, "percent_on_the_guest": 42}}}}}, "structure": {"host": {"relaxed_in": "r²SCAN", "relaxed_by": "our DFT code", "cell": {"a": 9.766, "b": 6.092, "c": 7.183, "beta": 132.7}, "sites": [["Al", "2a", 0, 0, 0], ["Al", "2a", 0.0951, 0, 0.6771], ["Al", "2a", 0.5158, 0, 0.004], ["Al", "4b", 0.2637, 0.2519, 0.5113], ["Al", "4b", 0.3422, 0.2447, 0.1726], ["B", "2a", 0.5887, 0, 0.6741], ["N", "2a", 0.3234, 0, 0.0039], ["N", "2a", 0.4203, 0, 0.671], ["N", "2a", 0.7938, 0, 0.9766], ["N", "2a", 0.9055, 0, 0.6749], ["N", "4b", 0.0727, 0.2707, 0.5221], ["N", "4b", 0.1504, 0.2458, 0.1743]], "starting_structure": "an ordered model of a disordered alloy, made by putting other elements into a structure from the Materials Project or the Crystallography Open Database and relaxing it with the learned potential PET-OMat"}, "defect_in_r²SCAN": {"supercell_vectors_Å": [[9.766, 0.0, 0.005], [4.883, -9.137, 0.003], [-0.018, 0.0, -10.558]], "the_16_nearest_atoms_from_the_guest_by_charge_Å": {"+5": [["N", -1.95, 0.0, -0.01], ["N", 0.46, -1.65, -0.94], ["N", 0.46, 1.65, -0.94], ["N", 0.45, 0.0, 1.96], ["N", 2.73, 0.0, -0.04], ["Al", 2.41, -1.61, -0.93], ["Al", 2.41, 1.61, -0.93], ["Al", 2.5, 0.0, 1.76], ["Al", -0.2, -1.58, -2.75], ["Al", -0.2, 1.58, -2.75], ["Al", -2.62, 0.0, 1.8], ["Al", -0.18, -3.2, 0.0], ["Al", -0.18, 3.2, 0.0], ["Al", -0.28, -1.8, 2.65], ["Al", -0.28, 1.8, 2.65], ["Al", -2.68, 1.59, -0.89]], "+4": [["N", 0.37, 1.71, -0.9], ["N", 0.37, -1.72, -0.9], ["N", -2.07, 0.0, 0.04], ["N", 0.33, 0.0, 2.05], ["N", 2.6, 0.0, 0.01], ["Al", 2.3, -1.62, -0.88], ["Al", 2.3, 1.62, -0.88], ["Al", 2.35, 0.0, 1.83], ["Al", -0.31, 1.58, -2.68], ["Al", -0.31, -1.58, -2.68], ["Al", -0.3, 3.2, 0.05], ["Al", -0.29, -3.2, 0.05], ["Al", -0.39, -1.76, 2.69], ["Al", -0.38, 1.76, 2.69], ["Al", -2.71, 0.0, 1.81], ["Al", -2.77, 1.55, -0.82]], "+3": [["N", 0.41, 1.75, -0.75], ["N", 0.41, -1.76, -0.75], ["N", 0.18, 0.0, 2.05], ["N", -2.22, 0.0, 0.04], ["B", -1.72, 0.0, -1.46], ["N", 2.48, 0.0, 0.2], ["Al", 2.31, 1.65, -0.7], ["Al", 2.31, -1.65, -0.7], ["Al", 2.09, 0.0, 2.06], ["Al", -0.24, 1.53, -2.51], ["Al", -0.24, -1.53, -2.51], ["Al", -0.33, 3.18, 0.24], ["Al", -0.33, -3.18, 0.24], ["Al", -0.34, 1.6, 2.92], ["Al", -0.34, -1.6, 2.92], ["N", 0.36, 0.0, -3.36]], "+2": [["N", 0.42, -1.82, -0.84], ["N", 0.42, 1.82, -0.84], ["N", 0.18, 0.0, 2.05], ["B", -1.71, 0.0, -1.46], ["N", -2.32, 0.0, 0.0], ["N", 2.48, 0.0, 0.15], ["Al", 2.08, 0.0, 2.01], ["Al", 2.27, -1.66, -0.75], ["Al", 2.28, 1.66, -0.75], ["Al", -0.26, 1.52, -2.53], ["Al", -0.26, -1.52, -2.53], ["Al", -0.34, 3.16, 0.17], ["Al", -0.34, -3.16, 0.17], ["Al", -0.36, -1.6, 2.87], ["Al", -0.36, 1.6, 2.87], ["Al", -2.77, 0.0, 1.89]], "0": [["B", -1.93, 0.0, -0.09], ["N", 0.24, 1.77, -0.97], ["N", 0.25, -1.77, -0.97], ["N", 0.17, 0.0, 2.07], ["N", 2.42, 0.0, 0.04], ["Al", 2.03, 0.0, 1.91], ["Al", 2.15, 1.63, -0.9], ["Al", 2.15, -1.63, -0.9], ["Al", -0.62, -1.54, -2.62], ["Al", -0.62, 1.53, -2.62], ["Al", -0.6, 3.1, 0.02], ["Al", -0.59, -3.1, 0.02], ["Al", -0.59, 1.55, 2.74], ["Al", -0.59, -1.56, 2.74], ["N", -3.33, 0.0, -0.11], ["N", 0.01, 0.0, -3.47]], "-1": [["B", 0.35, 0.0, 1.88], ["N", -2.03, 0.0, 0.08], ["N", 0.66, 1.74, -0.83], ["N", 0.66, -1.74, -0.83], ["Al", -2.29, 0.0, 1.95], ["N", 3.01, 0.0, 0.15], ["Al", -0.01, 1.58, -2.61], ["Al", -0.01, -1.57, -2.61], ["Al", 2.54, -1.58, -0.71], ["Al", 2.54, 1.58, -0.71], ["Al", -2.55, -1.59, -0.72], ["Al", -2.55, 1.59, -0.72], ["Al", 2.4, 0.0, 1.96], ["Al", 0.0, -3.13, 0.23], ["Al", 0.0, 3.13, 0.23], ["N", 0.72, 0.0, 3.3]], "-2": [["B", 0.37, 0.0, 1.92], ["N", -2.05, 0.0, 0.11], ["N", 0.69, 1.78, -0.8], ["N", 0.69, -1.79, -0.8], ["Al", -0.04, 1.49, -2.53], ["Al", -0.03, -1.49, -2.53], ["Al", -2.28, 0.0, 1.97], ["N", 3.03, 0.0, 0.16], ["Al", 2.55, -1.58, -0.69], ["Al", 2.55, 1.58, -0.69], ["Al", -2.55, 1.58, -0.71], ["Al", -2.55, -1.58, -0.71], ["Al", 2.4, 0.0, 1.95], ["Al", 0.0, 3.14, 0.25], ["Al", 0.0, -3.14, 0.25], ["N", 0.73, 0.0, 3.38]]}}}, "notes": {"on all the methods": ["Charges from +5 to −3 were calculated, in a supercell of 96 atoms whose images lie 9.8 Å apart. There, at one mean-value k-point, away from Γ, VASP relaxed 236 defect structures with PBEsol, and then, with r²SCAN, the best at each charge that the defect held. A relaxation stops, often at its first step in the second functional, once it is predicted to gain under 4 meV more in the first or 8 meV in the second (16 after its first step), and that gain is counted. One that runs out of steps may have up to 50 meV left. The size correction (after Kumagai and Oba) uses a static permittivity of 8.9 to 9.6 by axis. Of the structures in PBEsol, 96 began from random places, at charges of +5, +4, +3, +2, +1, 0, −1 and −2, and one of these came to no usable end. Where PBEsol left other forms near the best there, the lowest few were relaxed in r²SCAN too. Last, eight in PBEsol began from the best structure of a nearby charge. That stage, with its finds carried to nearby charges, lowered the first supercell's own state by 0.61 eV at +4, 0.60 eV at +3, 0.61 eV at +2, 0.17 eV at +1 and 0.09 eV at 0. After all that, two more structures were supplied, since other runs of ours suggested a lower state or a further stable charge. At +5 and +4 there were two that we had reached by relaxations, at this charge or others, from a starting structure with the guest in a host atom's place and that atom beside it. Each was relaxed in r²SCAN in the first supercell and, if it was sound there, in the larger one, which decides. That lowered r²SCAN's own state by 2.34 eV at +5 and 1.49 eV at +4. Each form that we had reached so was also tried in PBEsol at any nearby charge where it seemed promising, and only the best were supplied.", "But for what was supplied, only its likeliest places and some random ones were calculated, so a lower one may have been missed.", "A guest that takes a host atom's site, and leaves that atom between the others, can count as this defect too, but the search often misses such forms. The values aren't compared with those of the two as separate defects, which may cost less.", "At a charge of +5, +4, +3, +2, −1 and −2 it has in effect taken one B's site in the first supercell, so the atom without a site is the host's.", "Only the nearest neighbours are listed, so longer bonds may be left out.", "Every value leaves out spin–orbit coupling, which in r²SCAN hardly changes the host's gap. It is strong in the 5d shell of Ta, so any level or spin that involves that shell is less sure.", "The host was relaxed with its symmetry kept. On a coarser k-mesh that both codes took, VASP's gap with the supercell's PAW files differs from our DFT code's in HSE06 by −0.005 eV (−0.1%), and in DD-RSH-CAM by −0.019 eV (−0.3%).", "DD-RSH-CAM's share of exact exchange comes from the electronic permittivity in r²SCAN, and wasn't made self-consistent. Fitted to the screening in the random-phase approximation on r²SCAN's bands, its inverse range is 1.45 Å⁻¹.", "The search can still miss a lower structure. In 91 settled defects of a random sample, twelve further random starting structures at each charge that they held lowered the least energy at some Fermi level by over 0.1 eV in 11, in r²SCAN's first supercell. The median of those falls was 0.4 eV (17% of the gap), and the largest 1.9 eV. Counting unstable charges too, 27 of 424 states fell by over 0.1 eV. This record's values include no such further random structures.", "At a charge of +1 and 0, the stage with random starts replaced the search's earlier state, for a gain of under 0.5 eV. That earlier state didn't go on to any larger supercell or hybrid, where it could be the lower. ", "To scale any error here, 0.1 eV is 2% of this crystal's gap in HSE06. The tests and other runs of ours that the methods' notes cite mostly used earlier builds of the programs."], "on r²SCAN": ["Aligned by the mean electrostatic potential, HSE06's valence-band top lies 0.65 eV below r²SCAN's, and its conduction-band bottom 0.08 eV above r²SCAN's, whose gap is 4.35 eV with the supercell's settings. Unless it is said below, a deep level stays put while those edges move, so its depth changes by that edge's shift.", "With r²SCAN, VASP also relaxed the states that are stable or nearly so in a larger supercell, of 240 atoms whose images lie 14.4 Å apart, and corrected them likewise. That changed their energies by +0.05 eV at +5, +0.02 eV at +4, +0.01 eV at +3, −0.02 eV at +2, −0.01 eV at +1, −0.07 eV at 0, −0.03 eV at −1 and +0.02 eV at −2. The results include those changes, while the structures and the relaxation that follows a capture are the first cell's. Any other charge takes the change of the nearest one that was repeated. Counting from the valence-band top, the first cell alone gave (+5/+4) at 1.70 eV; (+4/+3) at 2.18 eV; (+3/+2) at 2.73 eV; (+2/+1) at 2.93 eV; (+1/0) at 2.93 eV; (0/−1) at 3.10 eV; (−1/−2) at 5.01 eV.", "The level (+2/0) takes more than one electron at once, but there the charge +1 lies 0.03 eV higher, so near that a negative U isn't shown.", "At a charge of +3, it has 4 N at 1.95 to 2.22 Å and 1 B at 2.26 Å, and one B atom has moved 2.2 Å away from it. At a charge of +2, with one unpaired electron and 86% of the atoms' spin on one Ta, it has 5 N at 2.05 to 2.49 Å and 1 B at 2.25 Å, and one B atom has moved 2.1 Å away from it. At a charge of +4, with one unpaired electron and 76% of the atoms' spin on one Ta, it has 4 N at 1.97 to 2.08 Å, and one B atom has moved 3.6 Å away from it. At a charge of +5, it has 4 N at 1.95 to 2.01 Å, and one B atom has moved 3.6 Å away from it. At a charge of 0, with one unpaired electron and 72% of the atoms' spin on one Ta and one B, it has 1 B at 1.94 Å and 3 N at 2.03 to 2.08 Å, and one B atom has moved 1.3 Å away from it.", "These energies put the crystal 135 meV per atom above its competing phases of other formulas, so it is taken as level with them, which narrows the chemical potentials' range or fixes them. From its element at 0 K, whatever else that would form, it costs 0.86 eV less.", "At a charge of +2 the defect can capture a hole from the valence-band top, which frees 2.70 eV. The atoms then move, by 1.0 amu^½ Å in mass-weighted distance, and give 0.68 eV to phonons, so the emission peaks at 2.02 eV. Of that relaxation, 0.23 eV is the correction for the cell's size, mostly for the ions' polarisation beyond it. The motion and its forces are only those within the cell. By the forces that set off that motion, the phonons' mean energy is 90 meV, and so the Huang–Rhys factor is 7.5. That makes the band 0.58 eV wide at half its height in the cold, and 0.60 eV at 300 K. The two states' parabolas cross 1.5 eV up, which is the classical barrier to capture without light. Any error in HSE06's gap passes into these energies. Stiff modes rule the phonons' mean energy, so the Huang–Rhys factor is a lower bound. This isn't the light of a transition within Ta's own d or f shells, which wasn't calculated. In our tests of an earlier version of this method in GaN, emission peaks were 0.15 to 0.9 eV too low, or 4 to 26% of its gap.", "Where Ta has a partly filled d or f shell, its levels are less sure, since r²SCAN misplaces such a shell. That near the conduction-band bottom, and at so high a charge, (−1/−2) may not lie in the gap at all, given the error of the correction for the cell's size. At a charge of +5 the correction for the cell's size is 5.1 eV. It takes the charge as a point, and hasn't been tested here at so high a charge, so what rests on that state is less sure than usual.", "With the Fermi level at the valence-band top, the formation energy is 20.15 eV at a charge of −3. By these runs that charge is never stable, and in a larger cell the defect may not keep it.", "N₂ is taken as no richer than at 1000 K and 1 bar, and all else is at 0 K. With the Fermi level less than 1.43 eV above the valence-band top its energy is below zero, so it would form until it had pushed the Fermi level back. No growth is in equilibrium with so unstable a crystal. ", "The size correction reaches 5.1 eV in the first supercell, so the energy at a charge of +5, +4 and +3 is less sure. The level (−1/−2) lies inside r²SCAN's own conduction band, and would leave the gap if it moved with that edge to HSE06's. By this method, the last electron at a charge of −2 is bound hardly more deeply, if at all, than one that traps itself in the perfect crystal, which gains perhaps 0.32 eV with its self-interaction avoided. So it may belong or pass to the host, and that charge may not be stable. Its structure at a charge of −1 and −2 isn't described here, and may differ by bonds that are broken or made. HSE06 often makes so wide a gap too narrow, by a few tenths of an eV or, in the widest, by over 2 eV, so levels may lie further from one edge or both than is given, and one just inside the true gap may be missed. The edges' error also passes into the formation energies of charged states, and of those with a shallow or localised carrier.", "The chemical potentials rest on energies at 0 K in r²SCAN, by our DFT code, of the elements, the host and any competing phases, each relaxed within its symmetry and searched for lower magnetic states in small cells. Those phases were picked from lists of known and predicted crystals by earlier calculations and learned potentials' estimates, so one may have been missed. Unmeasured cells that seem to be only the host with a little of the guest weren't counted."], "on HSE06": ["Our DFT code then relaxed the perfect cell and eleven of the defect's structures in HSE06, on the same lattice. The perfect cell's atoms moved by up to 0.01 Å, which gained 0.01 eV, and the defect's structures were given the same moves beforehand. The valence-band top and the gap of 5.04 eV are HSE06's by our DFT code for the crystal's own cell, whose atoms were relaxed likewise, but on a k-mesh and with its symmetry kept. That narrowed the gap by 0.04 eV.", "At each structure's end our DFT code searched for a lower electronic state, with the net spin free. The atoms were held in that search, so it can miss a state that is lower only once they have moved. For the states that count it found none more than 0.03 eV lower.", "Last, this hybrid relaxed the defect straight from each supplied structure. At +5 and +4 that gave the state that counts, whose gain on relaxing is from there.", "With r²SCAN, VASP also relaxed the states that are stable or nearly so in a larger supercell, of 240 atoms whose images lie 14.4 Å apart, and corrected them likewise. That changed their energies by +0.05 eV at +5, +0.02 eV at +4, +0.01 eV at +3, −0.02 eV at +2, −0.01 eV at +1, −0.07 eV at 0, −0.03 eV at −1 and +0.02 eV at −2. HSE06 wasn't run in that cell, and its energies at those charges are given the same changes. Any other charge takes the change of the nearest one that was repeated.", "As the Fermi level rises through the gap, the defect's charge goes from +5 to +4, then +3, then +2, then 0, then −1, then −2. (+5/+4) lies 1.55 eV above the valence-band top and 3.49 eV below the conduction-band bottom. (+4/+3) lies 2.06 eV above the valence-band top and 2.98 eV below the conduction-band bottom. (+3/+2) lies 2.57 eV above the valence-band top and 2.47 eV below the conduction-band bottom. (+2/0) lies 2.92 eV above the valence-band top and 2.12 eV below the conduction-band bottom. It takes more than one electron at once (negative U), and there the charge +1 lies 0.15 eV higher. (0/−1) lies 3.02 eV above the valence-band top and 2.03 eV below the conduction-band bottom. (−1/−2) lies 4.95 eV above the valence-band top and 0.09 eV below the conduction-band bottom.", "Counting from the valence-band top, the study from r²SCAN's energies, in HSE06's gap of 5.08 eV on r²SCAN's structure, has (+5/+4) at 1.68 eV; (+4/+3) at 2.17 eV; (+3/+2) at 2.70 eV; (+2/0) at 2.90 eV; (0/−1) at 3.14 eV; (−1/−2) at 5.07 eV.", "At a charge of +3, it has 4 N at 1.96 to 2.21 Å and 1 B at 2.26 Å, and one B atom has moved 2.2 Å away from it. At a charge of +4, with one unpaired electron and 62% of the atoms' spin on one Ta, it has 4 N at 1.98 to 2.09 Å, and one B atom has moved 3.6 Å away from it. At a charge of +2, with one unpaired electron and 66% of the atoms' spin on one Ta, it has 5 N at 2.05 to 2.47 Å and 1 B at 2.25 Å, and one B atom has moved 2.1 Å away from it. At a charge of +5, it has 4 N at 1.94 to 2.00 Å, and one B atom has moved 3.6 Å away from it. At a charge of 0, with one unpaired electron and 59% of the atoms' spin on one Ta and one B, it has 1 B at 1.94 Å and 3 N at 2.04 to 2.08 Å, and one B atom has moved 1.3 Å away from it.", "The defect's own relaxation in HSE06 gained 0.02 eV at +5, 0.03 eV at +4, 0.02 eV at +3, 0.01 eV at +2, 0.02 eV at +1, 0.02 eV at 0, 0.02 eV at −1, 0.02 eV at −2 and 0.02 eV at −3.", "At a charge of +2 the defect can capture a hole from the valence-band top, which frees 2.57 eV. The atoms then move, by 1.0 amu^½ Å in mass-weighted distance, and give 0.69 eV to phonons, so the emission peaks at 1.88 eV. Of that relaxation, 0.23 eV is the correction for the cell's size, mostly for the ions' polarisation beyond it. The motion and its forces are only those within the cell. By the forces that set off that motion, the phonons' mean energy is 90 meV, and so the Huang–Rhys factor is 7.7. That makes the band 0.59 eV wide at half its height in the cold, and 0.61 eV at 300 K. The two states' parabolas cross 1.3 eV up, which is the classical barrier to capture without light. Any error in HSE06's gap passes into these energies. Stiff modes rule the phonons' mean energy, so the Huang–Rhys factor is a lower bound. This isn't the light of a transition within Ta's own d or f shells, which wasn't calculated. This hybrid's light, as it's calculated here, wasn't checked against measurement.", "Where Ta has a partly filled d or f shell, its levels are less sure, since its starting structures and spins come mostly from semilocal functionals, and a hybrid too can misplace such a shell. That near the conduction-band bottom, and at so high a charge, (−1/−2) may not lie in the gap at all, given the error of the correction for the cell's size. At a charge of +5 the correction for the cell's size is 4.5 eV. It takes the charge as a point, and hasn't been tested here at so high a charge, so what rests on that state is less sure than usual.", "In the study in r²SCAN, the last electron at a charge of −2 is bound hardly more deeply, if at all, than one that traps itself in the perfect crystal, which gains perhaps 0.32 eV with its self-interaction avoided. So it may belong or pass to the host, and that charge may not be stable. HSE06 often makes so wide a gap too narrow, by a few tenths of an eV or, in the widest, by over 2 eV, so levels may lie further from one edge or both than is given, and one just inside the true gap may be missed."], "on DD-RSH-CAM": ["Our DFT code then relaxed the perfect cell and eleven of the defect's structures in DD-RSH-CAM, on the same lattice. The perfect cell's atoms hardly moved. The valence-band top and the gap of 5.89 eV are DD-RSH-CAM's by our DFT code for the crystal's own cell, whose atoms were relaxed likewise, but on a k-mesh and with its symmetry kept. That hardly changed the gap. DD-RSH-CAM's share of exact exchange falls from 100% at short range to 23% at long range, which is the inverse of the crystal's electronic permittivity, and is half way between at 0.3 Å.", "At each structure's end our DFT code searched for a lower electronic state, with the net spin free. The atoms were held in that search, so it can miss a state that is lower only once they have moved. For the states that count it found none more than 0.03 eV lower.", "Last, this hybrid relaxed the defect straight from each supplied structure. At +5 and +4 that gave the state that counts, whose gain on relaxing is from there.", "With r²SCAN, VASP also relaxed the states that are stable or nearly so in a larger supercell, of 240 atoms whose images lie 14.4 Å apart, and corrected them likewise. That changed their energies by +0.05 eV at +5, +0.02 eV at +4, +0.01 eV at +3, −0.02 eV at +2, −0.01 eV at +1, −0.07 eV at 0, −0.03 eV at −1 and +0.02 eV at −2. DD-RSH-CAM wasn't run in that cell, and its energies at those charges are given the same changes. Any other charge takes the change of the nearest one that was repeated.", "As the Fermi level rises through the gap, the defect's charge goes from +5 to +4, then +3, then +2, then 0, then −1, then −2. (+5/+4) lies 2.06 eV above the valence-band top and 3.83 eV below the conduction-band bottom. (+4/+3) lies 3.02 eV above the valence-band top and 2.88 eV below the conduction-band bottom. (+3/+2) lies 3.09 eV above the valence-band top and 2.81 eV below the conduction-band bottom. (+2/0) lies 3.47 eV above the valence-band top and 2.42 eV below the conduction-band bottom. It takes more than one electron at once (negative U), and there the charge +1 lies 0.11 eV higher. (0/−1) lies 3.69 eV above the valence-band top and 2.21 eV below the conduction-band bottom. (−1/−2) lies 5.54 eV above the valence-band top and 0.35 eV below the conduction-band bottom.", "Counting from the valence-band top, the study from r²SCAN's energies, in HSE06's gap of 5.1 eV, has (+5/+4) at 1.68 eV; (+4/+3) at 2.17 eV; (+3/+2) at 2.70 eV; (+2/0) at 2.90 eV; (0/−1) at 3.14 eV; (−1/−2) at 5.07 eV. That puts (+5/+4) 3.41 eV, (+4/+3) 2.91 eV, (+3/+2) 2.39 eV, (+2/0) 2.18 eV, (0/−1) 1.95 eV and (−1/−2) 0.02 eV below HSE06's conduction-band bottom.", "At a charge of +3, it has 4 N at 1.96 to 2.21 Å and 1 B at 2.26 Å, and one B atom has moved 2.2 Å away from it. At a charge of +4, with one unpaired electron and 65% of the atoms' spin on one Ta, it has 4 N at 1.98 to 2.09 Å, and one B atom has moved 3.6 Å away from it. At a charge of +2, with one unpaired electron and 68% of the atoms' spin on one Ta, it has 5 N at 2.05 to 2.47 Å and 1 B at 2.26 Å, and one B atom has moved 2.1 Å away from it. At a charge of +5, it has 4 N at 1.93 to 2.00 Å, and one B atom has moved 3.5 Å away from it. At a charge of 0, with one unpaired electron and 60% of the atoms' spin on one Ta and one B, it has 1 B at 1.93 Å and 3 N at 2.04 to 2.08 Å, and one B atom has moved 1.3 Å away from it.", "The defect's own relaxation in DD-RSH-CAM gained 0.03 eV at +5, 0.05 eV at +4, 0.02 eV at +3, 0.02 eV at +2, 0.03 eV at +1, 0.02 eV at 0, 0.02 eV at −1, 0.03 eV at −2 and 0.03 eV at −3.", "At a charge of +3 the defect can capture a hole from the valence-band top, which frees 3.02 eV. The atoms then rearrange, by 19.3 amu^½ Å in mass-weighted distance, and give 2.89 eV to phonons, so the emission peaks at 0.12 eV. Of that relaxation, 0.69 eV is the correction for the cell's size, mostly for the ions' polarisation beyond it. The motion and its forces are only those within the cell. An atom moves by 1.5 Å or more, even to the nearest copy of the final structure. Any error in DD-RSH-CAM's gap passes into these energies. So this capture's relaxation may include a step from one well to another, which one pair of parabolas doesn't describe, and no phonon energy, Huang–Rhys factor, barrier or width is given. This isn't the light of a transition within Ta's own d or f shells, which wasn't calculated. By these energies so much of what the capture frees goes to phonons that it would hardly give light, so its peak is only for information. This hybrid's light, as it's calculated here, wasn't checked against measurement.", "Where Ta has a partly filled d or f shell, its levels are less sure, since its starting structures and spins come mostly from semilocal functionals, and a hybrid too can misplace such a shell. At a charge of +5 the correction for the cell's size is 4.6 eV. It takes the charge as a point, and hasn't been tested here at so high a charge, so what rests on that state is less sure than usual.", "The charge +3 is stable by only 0.03 eV, which is within this method's error, so it may not be stable at all. In the study in r²SCAN, the last electron at a charge of −2 is bound hardly more deeply, if at all, than one that traps itself in the perfect crystal, which gains perhaps 0.32 eV with its self-interaction avoided. So it may belong or pass to the host, and that charge may not be stable."]}, "run_times": ["HSE06 single point, with a search for lower states, in our DFT code, 2 runs (96 to 97 atoms): 156 to 245 s each on 8 vCPUs (AMD EPYC, Intel Xeon).", "HSE06 relaxation, with a search for lower states, in our DFT code, 10 runs (96 to 97 atoms): 151 to 1,765 s each on 8 vCPUs (AMD EPYC, Intel Xeon).", "HSE06 band edges of the host in our DFT code (16 atoms): 18 s on 16 vCPUs (AMD EPYC).", "HSE06 relaxation of the host's own cell in our DFT code (16 atoms): 50 s on 8 vCPUs (AMD EPYC).", "HSE06 band edges of the host in our DFT code (16 atoms): 128 s on 8 vCPUs (Intel Xeon).", "DD-RSH-CAM single point, with a search for lower states, in our DFT code (96 atoms): 243 s on 8 vCPUs (AMD EPYC).", "DD-RSH-CAM relaxation, with a search for lower states, in our DFT code, 10 runs (96 to 97 atoms): 151 to 5,227 s each on 8 vCPUs (AMD EPYC, Intel Xeon).", "DD-RSH-CAM band edges of the host in our DFT code (16 atoms): 27 s on 16 vCPUs (AMD EPYC).", "DD-RSH-CAM relaxation of the host's own cell in our DFT code (16 atoms): 93 s on 8 vCPUs (AMD EPYC).", "DD-RSH-CAM band edges of the host in our DFT code (16 atoms): 83 s on 8 vCPUs (AMD EPYC).", "HSE06 relaxation, with a search for lower states, in our DFT code, 2 runs (97 atoms): 16 to 25 s each on one H100.", "DD-RSH-CAM relaxation, with a search for lower states, in our DFT code, 3 runs (97 atoms): 24 to 38 s each on one H100.", "DD-RSH-CAM single point, with a search for lower states, in our DFT code (97 atoms): 22 s on one H100.", "HSE06 single point of a reference in our DFT code (1 atoms): 34 s on 8 vCPUs (AMD EPYC).", "r²SCAN single point, with a search for lower states, in our DFT code, 8 runs (96 to 97 atoms): 30 to 226 s each on 8 vCPUs (AMD EPYC, AMD EPYC 9755, Intel Xeon).", "r²SCAN single point of a reference in our DFT code (1 atoms): 5 s on 8 vCPUs (AMD EPYC).", "G₀W₀ of the host in our DFT code (16 atoms): 20 s on 16 vCPUs (AMD EPYC).", "G₀W₀ of a doped supercell in our DFT code, 3 runs (97 atoms): 62 to 126 s each on 16 vCPUs (AMD EPYC, AMD EPYC 9755, Intel Xeon)."]}